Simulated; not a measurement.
{"formula": "Mg2TeSe", "space_group": "I-42d", "property": "surface energy and band edges", "of": {"face": "(0 0 1)", "termination": "half a plane of Mg, with TeSe at 1.54 Å beneath it as cut"}, "method": {"name": "r²SCAN+rVV10 on a slab, with HSE06 for the band edges that are marked so", "program": "dft", "known_error": "In our tests on ten faces, ionisation energies were on average 0.4 eV off in HSE06 and 0.8 in r²SCAN, and up to 1.1 and 1.7 too low (MgO), and seven faces' affinities 0.3 and 0.4 eV off on average, and up to 0.9 and 1.2; the surface energy is untested."}, "notes": ["The band edges are the crystal's own, and leave out the face's states in the gap.", "The cut leaves half of one plane on each side, and a face that ends in a whole plane can have very different values.", "The cut breaks 5.2 Mg–Se (2.58 Å) and 5.2 Mg–Te (2.78 Å) bonds per nm², for the two new faces together.", "The slab is bare and stoichiometric. A learned potential (PET-OMat) chose its cut and starting positions, from which r²SCAN+rVV10 relaxed it, with its middle held. A reconstruction may have been missed.", "The remaining notes are on the crystal's structure and ground state.", "The gap in r²SCAN+rVV10 is typically 20 to 30% too narrow, by our tests.", "With spin–orbit coupling a gap in r²SCAN+rVV10 is usually too narrow, so it needn't be nearer the real one than the gap without."], "caution": "Some of these results are doubtful; see the notes after them.", "structure": {"cell": {"a": 6.189, "c": 12.314}, "sites": [["Mg", "8d", 0.2773, 0.25, 0.125], ["Te", "4a", 0, 0, 0], ["Se", "4b", 0, 0, 0.5]], "relaxed_in": "r²SCAN+rVV10", "starting_structure": "a calculated one from the Alexandria database", "slab": {"atoms": 32, "thickness_A": 24.6, "surface_cell": {"a": 6.19, "b": 6.19, "gamma": 90.0}}}, "values": {"surface_energy_J_per_m2": 0.74, "ionisation_energy_eV": 6.65, "electron_affinity_eV": 3.65, "ionisation_energy_hse06_eV": 6.89, "electron_affinity_hse06_eV": 3.62, "gap_at_face_eV": 2.68, "filled_surface_states_above_valence_top_eV": 0.32, "tensile_surface_stress_averaged_over_directions_N_per_m": -0.4, "outer_atoms_move_out_from_slab_middle_A": {"Mg": -1.74}}, "ground_state": {"method": "r²SCAN+rVV10", "program": "dft", "energy_above_hull_meV_per_atom": 22, "magnetic_order": "none"}, "notes_on_the_results": {"notes": ["Relaxing moves Mg atoms by up to 1.8 Å, so the values are of a face that has rearranged, and may no longer end as it was cut.", "The values leave out spin–orbit coupling, which takes the crystal's gap from 3.00 to 2.83 eV, and can move both band edges.", "The remaining notes are on the crystal's structure and ground state.", "An estimate puts this formula's other structure higher. It rests on a stored DFT result in the DFT code's r²SCAN, shifted by a fit to the scale of the DFT code's r²SCAN+rVV10. Only the shift depends on a structure that a learned potential relaxed."]}, "run_times": {"this_property": ["The learned potential PET-OMat, first guess at the structure, which DFT may not use (8 atoms): 8 s on 4 vCPUs (AMD EPYC).", "The learned potential PET-OMat, screening and relaxations of candidate slabs, 3 runs (at most 128 atoms): from 41 s (1 face) to 4.9 min (13 faces) on 16 vCPUs (Intel Xeon), summing to 6.8 min.", "r²SCAN+rVV10 relaxation in a fixed cell, 6 runs (cell with vacuum): from 27 s (24 atoms, 9 k-points, 5 steps) to 2.3 min (64 atoms, 6 k-points, 5 steps) on 16 vCPUs (Intel Xeon), summing to 6.1 min.", "r²SCAN+rVV10 single point, 6 runs: from 13 s (8 atoms, 4×4×4 k-mesh) to 55 s (24 atoms, 9 k-points, cell with vacuum) on 4 vCPUs, summing to 2.7 min.", "r²SCAN+rVV10 single point, 7 runs (cell with vacuum): from 20 s (48 atoms, 4 k-points) to 77 s (64 atoms, 6 k-points) on 16 vCPUs (Intel Xeon), summing to 5.1 min.", "r²SCAN+rVV10 single point with band energies, 3 runs (cell with vacuum): from 65 s (40 atoms, 9 k-points, bands at 20 k-points) to 3.2 min (64 atoms, 6 k-points, bands at 17 k-points) on 16 vCPUs (Intel Xeon), summing to 5.9 min.", "r²SCAN+rVV10 single point with band energies, 2 runs (8 atoms, bands at 1 k-point): 9 s (32 k-points) and 12 s (75 k-points) on 4 vCPUs (Intel Xeon).", "HSE06 single point with band energies (8 atoms, 75 k-points, bands at 2 k-points): 34 s on 16 vCPUs (Intel Xeon).", "HSE06 single point, 3 runs (4 k-points, cell with vacuum): from 41 s (24 atoms) to 3.6 min (48 atoms) on 16 vCPUs (Intel Xeon), summing to 5.0 min.", "Together these used 8.1 vCPU-hours.", "These runs were for 3 cuts of its faces together."]}}